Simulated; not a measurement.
{"formula": "Hg2NpO4", "space_group": "P-1", "property": "phonon spectrum", "method": {"name": "harmonic phonons by finite displacements in r²SCAN+rVV10", "program": "The DFT code for the forces and phonopy 4.13 for the interpolation, with our own scripts for the force constants and sums", "known_error": "In our tests of r²SCAN on magnetic insulators, mostly with a U, the highest optical frequency at Γ, without any longitudinal shift, was typically 1% from the measured one and at worst 35% (17 crystals), and the entropy, which lacks the spins' part, up to 22% too low (4)."}, "notes": ["The force constants are from frozen waves at 8 distinct wavevectors, on a superlattice that is at least 6 Å across. One further wave was calculated apart, and the interpolation doesn't use it.", "The LO–TO splitting is from Born charges and ε∞ found by perturbation theory with PBEsol+U, on the crystal as relaxed in PBEsol+U, with a U of 4 eV on Np, so the longitudinal modes and the highest frequency are less sure than the rest.", "The optical frequencies at Γ are without the shift of the longitudinal modes.", "The sums over the modes are given whether or not the crystal survives to each temperature, and leave out anharmonicity, thermal expansion and the spins' part.", "An instability between the calculated wavevectors could be missed, as could a weak one to a uniform strain.", "The Debye temperature is that of a Debye spectrum with the same mean frequency, and can lie far from the usual one, which rests on the sound waves.", "The dispersion's lines are in the reciprocal axes of the conventional cell, and run from Γ up to the wave that doubles the primitive cell. A point with * is interpolated, which is least sure for the lowest branches, and can make a real mode imaginary. At ζ = 0 the longitudinal modes have their shift for that direction. On a superlattice under 10 Å across, a low mode with * can be off by half or more, as one was in our test of HfVGe. Here the interpolation may well make the lowest modes too soft.", "A negative frequency is an imaginary one.", "Wavevectors q are in the reciprocal axes of the conventional cell.", "The vibrations are calculated without spin–orbit coupling, which can shift them with such heavy atoms.", "We haven't tested the vibrations of any compound of Np, Pu, Am or Cm against measurement.", "The remaining notes are on the crystal's structure and ground state.", "A partly filled 5f shell has several states in r²SCAN, and a calculation can end in one that is up to 0.1 eV per atom above the lowest, with another gap and another ranking of the magnetic orders.", "The ground state's moments on neptunium are the spins alone, without the orbital moments that spin–orbit coupling brings. The real moments on neptunium, and their order, may be quite different, or they may vanish.", "r²SCAN puts the filled 5f levels of neptunium too high and the empty ones too low, so the real gap may be much wider than r²SCAN's, as it was by 1.5 to 2 eV in our tests of three dioxides.", "With spin–orbit coupling a gap in r²SCAN+rVV10 is usually too narrow, so it needn't be nearer the real one than the gap without.", "r²SCAN+rVV10 can choose the wrong magnetic order, or give one to a crystal that really has none."], "caution": "Some of these results are doubtful; see the notes after them.", "structure": {"cell": {"a": 3.419, "b": 5.402, "c": 6.819, "alpha": 97.54, "beta": 104.53, "gamma": 104.48}, "sites": [["Hg", "2i", 0.3069, 0.3414, 0.5924], ["Np", "1a", 0, 0, 0], ["O", "2i", 0.107, 0.9065, 0.2782], ["O", "2i", 0.413, 0.7605, 0.9157]], "relaxed_in": "r²SCAN+rVV10", "starting_structure": "a calculated one from the Alexandria database"}, "values": {"has_imaginary_modes": null, "highest_frequency_cm-1": 704, "optical_frequencies_at_gamma_cm-1": [40, 53, 56, 63, 113, 147, 184, 210, 212, 253, 296, 346, 349, 356, 515, 520, 530, 666], "highest_longitudinal_frequency_at_gamma_cm-1": 704, "frequencies_at_zone_boundary_cm-1": {"q = (0, 1/2, 1/2)": [9, 24, 42, 45, 48, 57, 68, 115, 131, 178, 214, 220, 245, 306, 341, 352, 363, 536, 541, 555, 670], "q = (0, 0, 1/2)": [26, 31, 36, 51, 58, 62, 63, 87, 140, 187, 208, 227, 246, 300, 341, 350, 366, 505, 524, 660, 691], "q = (0, 1/2, 0)": [26, 30, 42, 51, 59, 66, 76, 82, 153, 184, 210, 222, 237, 306, 342, 346, 367, 493, 536, 613, 659], "q = (1/2, 1/2, 0)": [30, 51, 53, 54, 74, 84, 132, 162, 201, 204, 237, 250, 272, 318, 363, 377, 391, 422, 534, 565, 679], "q = (1/2, 1/2, 1/2)": [35, 53, 56, 58, 78, 83, 115, 170, 180, 223, 240, 245, 272, 287, 363, 378, 379, 405, 560, 577, 676], "q = (1/2, 0, 1/2)": [41, 44, 53, 63, 71, 84, 129, 157, 183, 206, 238, 244, 279, 300, 355, 369, 376, 434, 541, 572, 681], "q = (1/2, 0, 0)": [43, 47, 58, 63, 76, 82, 114, 169, 180, 210, 234, 237, 279, 289, 363, 371, 388, 417, 540, 575, 681]}, "dispersion_cm-1": {"(ζ, 0, 0)": {"ζ = 0": [0, 0, 0, 43, 53, 56, 67, 113, 147, 184, 210, 214, 253, 296, 349, 355, 389, 515, 529, 603, 666], "ζ = 1/8*": [-22, 21, 30, 53, 57, 63, 76, 111, 155, 185, 217, 237, 251, 301, 343, 359, 385, 495, 533, 592, 675], "ζ = 1/4*": [22, 36, 42, 54, 64, 65, 102, 140, 169, 188, 224, 225, 296, 314, 327, 366, 381, 460, 536, 578, 684], "ζ = 3/8*": [41, 46, 53, 62, 72, 74, 107, 173, 176, 195, 230, 232, 284, 303, 353, 369, 385, 429, 539, 574, 684], "ζ = 1/2": [43, 47, 58, 63, 76, 82, 114, 169, 180, 210, 234, 237, 279, 289, 363, 371, 388, 417, 540, 575, 681]}, "(0, ζ, 0)": {"ζ = 0": [0, 0, 0, 44, 53, 56, 74, 115, 147, 184, 210, 227, 253, 297, 346, 349, 360, 515, 522, 599, 666], "ζ = 1/8*": [6, 10, 22, 41, 53, 57, 73, 112, 147, 183, 210, 226, 251, 299, 345, 349, 361, 512, 524, 601, 667], "ζ = 1/4*": [15, 21, 36, 41, 54, 59, 72, 105, 149, 183, 210, 224, 247, 302, 342, 349, 363, 503, 529, 604, 665], "ζ = 3/8*": [23, 32, 35, 52, 58, 61, 71, 94, 151, 183, 210, 222, 241, 305, 342, 348, 366, 496, 534, 610, 662], "ζ = 1/2": [26, 30, 42, 51, 59, 66, 76, 82, 153, 184, 210, 222, 237, 306, 342, 346, 367, 493, 536, 613, 659]}, "(0, 0, ζ)": {"ζ = 0": [0, 0, 0, 40, 53, 56, 69, 122, 147, 184, 210, 215, 253, 298, 346, 349, 360, 515, 521, 666, 684], "ζ = 1/8*": [8, 11, 19, 40, 53, 56, 69, 116, 149, 183, 210, 217, 252, 298, 346, 348, 362, 514, 522, 665, 686], "ζ = 1/4*": [16, 22, 35, 40, 54, 58, 67, 104, 148, 183, 209, 221, 250, 299, 344, 348, 364, 510, 523, 663, 688], "ζ = 3/8*": [22, 31, 34, 51, 55, 59, 66, 92, 143, 186, 209, 225, 247, 300, 342, 349, 365, 507, 524, 661, 690], "ζ = 1/2": [26, 31, 36, 51, 58, 62, 63, 87, 140, 187, 208, 227, 246, 300, 341, 350, 366, 505, 524, 660, 691]}}, "density_of_states": {"bin_width_cm-1": 40, "percent_of_modes": [7, 21, 5, 4, 8, 10, 4, 7, 6, 8, 2, 2, 1, 4, 4, 1, 4, 1]}, "mean_frequency_cm-1": 251, "mean_frequency_by_element_cm-1": {"Hg": 80, "Np": 154, "O": 361}, "debye_temperature_of_the_mean_frequency_K": 482, "widest_gap_cm-1": 0, "zero_point_energy_meV_per_atom": 46.8, "vibrational_free_energy_meV_per_atom": {"50 K": 45, "100 K": 40, "200 K": 21, "298 K": -7, "600 K": -134, "1000 K": -359}, "vibrational_entropy_J_per_K_mol_atoms": {"50 K": 6.3, "100 K": 13.1, "200 K": 23.8, "298 K": 31.7, "600 K": 47.6, "1000 K": 60.0}, "isochoric_heat_capacity_J_per_K_mol_atoms": {"50 K": 7.5, "100 K": 12.4, "200 K": 18.4, "298 K": 21.2, "600 K": 23.8, "1000 K": 24.5}, "isochoric_specific_heat_at_298_K_J_per_g_K": 0.212, "mean_on_site_force_constant_N_per_m": {"Hg": 132, "Np": 601, "O": 148}, "rms_displacement_along_one_axis_at_298_K_Å": null, "rms_displacement_along_one_axis_at_0_K_Å": null, "rms_displacement_by_axis_at_298_K_Å": null}, "ground_state": {"method": "r²SCAN+rVV10", "program": "dft", "energy_above_hull_meV_per_atom": 14, "magnetic_order": "antiferromagnetic"}, "notes_on_the_results": {"notes": ["No mode is imaginary at the wavevectors that were calculated. Between them the interpolation dips to 26i cm⁻¹ in a few modes, which is probably its own error. Calculated directly at q = (1/6, −1/6, 0), where it gave 25i, the lowest mode is 14 cm⁻¹. At its other dips, calculated directly, the lowest mode is 31 cm⁻¹ at q = (1/6, −1/2, 1/2).", "The zone's boundary is listed only where a wave doubles the cell. The softest mode there has 70% of its kinetic energy on Hg and 23% on Np, and moves the atoms mostly along a. Hg moves furthest.", "The spectrum has no gap wider than 6 cm⁻¹.", "The displacements are unsettled and may be far off, and the sums at 50 to 200 K are less sure than the rest, since they rest on the longest waves, which the interpolation makes too soft.", "A mode at Γ or on the zone's boundary is too soft, beside the calculation's noise, to be sure of its frequency or that it's real.", "The forces are those of its calculated antiferromagnetic order at 0 K."]}, "run_times": {"this_property": ["r²SCAN+rVV10 single point, 133 runs (spin-polarised): from 84 s (14 atoms, 108 k-points) to 29 min (84 atoms, 20 k-points) on 16 vCPUs, summing to 14 h.", "PBEsol+U single point, 4 runs (14 atoms, spin-polarised): from 8 s (24 k-points, light settings) to 30 s (48 k-points) on 4 vCPUs, summing to 73 s.", "PBEsol+U search for the lowest filling of the orbitals, 2 runs (14 atoms, spin-polarised, light settings): 9 s (12 k-points) and 12 s (18 k-points) on 4 vCPUs (Intel Xeon 6975P-C).", "PBEsol+U relaxation, 3 runs (14 atoms, spin-polarised): from 81 s (48 k-points, 4 steps) to 5.0 min (180 k-points, 2 steps) on 4 vCPUs, summing to 11 min.", "PBEsol+U single point with band energies, 2 runs (14 atoms, 180 k-points, spin-polarised): 1.9 min (bands at 46 k-points) and 4.8 min (bands at 143 k-points) on 4 vCPUs (Intel Xeon).", "PBEsol+U DFPT permittivity and Born charges with their ground state (14 atoms, 64 k-points, 768-point k-mesh for the field's response in a reduced basis, spin-polarised): 3.7 min on 32 vCPUs (AMD EPYC).", "phonopy, phonon spectrum and thermal properties from given force constants (7 atoms): 4 s on 4 vCPUs (AMD EPYC).", "phonopy, phonon density of states from given force constants (7 atoms): 2 s on 4 vCPUs (AMD EPYC).", "phonopy, phonon dispersion from given force constants (7 atoms): 2 s on 4 vCPUs (AMD EPYC).", "Together these used 232 vCPU-hours."]}}